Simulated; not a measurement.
{"material": "amorphous Ni₄₄Ta₃₁B₁₈P₇", "nominal_atomic_percent": {"B": 18.0, "Ni": 44.0, "P": 7.0, "Ta": 31.0}, "how_its_cells_were_made": "The learned potential PET-MAD-S 1.6 cooled 6 melts of about 100 atoms (starting temperature 4200 to 4500 K) at 110 to 120 K/ps, with its pressure corrected to DFT's, to 45% of their starting temperature, and then to 300 K in a few ps. VASP, in r²SCAN at one k-point, without spin, then relaxed each glass's atoms and volume at 0 K. So fast a quench leaves more disorder than a real glass has, and the composition may really crystallise or unmix.", "cell": "Number 4 of 6. One cell's values scatter about the glass's.", "atoms_in_the_cell": {"B": 18, "Ni": 44, "P": 7, "Ta": 31}, "structure": {"method": "A learned potential's quench, relaxed in r²SCAN by VASP.", "cubic_cell_side_angstrom": 10.639, "positions_angstrom": {"B": [[9.38, 7.94, 3.79], [8.05, 10.29, 1.55], [2.8, 3.4, 9.08], [4.11, 7.4, 7.31], [8.39, 2.66, 6.51], [5.96, 5.31, 9.62], [6.1, 3.89, 0.1], [5.22, 2.45, 0.48], [1.43, 10.54, 0.06], [3.53, 4.91, 8.65], [1.18, 10.45, 5.57], [2.73, 9.87, 4.55], [2.78, 9.37, 10.44], [1.75, 1.47, 6.32], [1.33, 3.5, 10.17], [1.56, 5.41, 5.56], [0.23, 8.59, 8.29], [4.41, 10.02, 0.06]], "Ni": [[0.13, 6.68, 7.75], [5.51, 0.73, 9.49], [5.09, 5.43, 7.56], [2.91, 4.2, 4.39], [3.57, 2.12, 5.31], [10.25, 1.26, 6.79], [7.46, 6.72, 10.07], [7.08, 1.85, 7.88], [3.51, 8.37, 3.55], [0.94, 8.88, 0.96], [1.95, 6.5, 3.75], [9.93, 3.18, 0.44], [1.18, 2.77, 8.04], [1.94, 1.02, 3.85], [1.26, 3.18, 5.61], [3.26, 3.88, 6.94], [6.49, 9.68, 3.53], [9.39, 8.8, 1.52], [0.63, 1.58, 10.14], [10.49, 6.83, 2.4], [1.88, 7.98, 9.2], [0.09, 6.89, 5.22], [6.57, 3.19, 1.93], [0.74, 4.95, 0.98], [1.81, 5.49, 9.54], [10.3, 4.66, 9.16], [3.11, 10.61, 6.32], [7.94, 4.24, 10.2], [5.21, 0.81, 6.74], [8.93, 9.87, 3.67], [8.88, 5.04, 1.74], [3.36, 1.64, 7.91], [4.04, 6.76, 9.35], [4.44, 0.24, 4.06], [8.54, 10.61, 8.06], [8.85, 6.02, 4.1], [6.12, 5.62, 1.06], [7.76, 8.24, 5.11], [8.85, 8.08, 8.5], [7.87, 1.24, 2.88], [2.42, 6.06, 7.35], [4.21, 6.1, 2.61], [5.3, 4.19, 3.83], [1.48, 2.58, 1.61]], "P": [[2.45, 4.66, 2.36], [5.53, 7.62, 3.72], [9.32, 2.81, 2.42], [7.03, 5.23, 2.96], [8.8, 6.77, 6.62], [6.49, 10.08, 7.79], [5.97, 1.89, 3.85]], "Ta": [[3.95, 6.19, 5.28], [3.83, 2.47, 2.54], [7.63, 4.68, 7.82], [2.87, 10.28, 1.98], [2.3, 7.01, 1.06], [7.64, 1.58, 0.06], [6.65, 6.0, 5.36], [5.12, 8.97, 5.79], [7.99, 3.48, 4.43], [0.23, 4.48, 3.59], [3.17, 1.4, 10.41], [1.32, 10.6, 8.19], [9.85, 9.31, 6.21], [5.18, 3.15, 8.84], [7.07, 9.25, 10.25], [5.67, 0.45, 1.6], [2.05, 8.3, 6.37], [4.87, 7.96, 0.8], [9.85, 9.92, 9.98], [6.44, 7.52, 7.84], [5.67, 3.28, 6.09], [7.51, 7.59, 2.26], [3.79, 4.47, 0.31], [7.55, 0.59, 5.52], [0.79, 8.97, 3.62], [9.36, 2.43, 8.72], [9.97, 6.86, 10.43], [10.02, 4.39, 6.43], [4.07, 9.42, 8.49], [10.37, 0.62, 1.77], [10.25, 1.4, 4.42]]}}, "density": {"method": "The volume that VASP's r²SCAN gave after the learned potential's quench.", "known_error": "Against 31 measured amorphous metals it was 3% high on average, and its root-mean-square error in a change was 9%.", "g_per_cm3": 11.9}, "resistivity": {"method": "Calculated by the Kubo–Greenwood formula, in r²SCAN without spin, by our plane-wave PAW DFT code, at 500 eV on a shifted 3×3×3 mesh. The formula's delta function is broadened to a half-width of 0.1 eV at 1/e of its height. The conductivity is averaged over the axes. The structure is VASP's relaxed one, with no thermal motion, so the temperature enters only by the Fermi function. Spin–orbit coupling, localisation beyond the cell, and a real sample's impurities, voids and surfaces are left out.", "known_error": "It narrowly missed our bar on 93 measured amorphous metals with under 40% of Mn, Fe and Co. It was about 10% low on average, and the root-mean-square error of the logarithm was 26% (32% among films), against 53% for one constant. By a split made afterwards, the 71 that are based on transition metals give 21% against 28%, with 83% of clearly different pairs in the right order, where our bar is 85%. All ten that measure over 300 µΩ cm came out at 0.4 to 0.7 of that. Only one of the 93 held nitrogen, and none was a boride or phosphide of an early transition metal.", "cautions": ["Some of these results are doubtful; see the notes after them."], "at_300_k_microohm_cm": 213.0, "at_other_broadenings_microohm_cm": {"0.05 eV": 217.0, "0.2 eV": 193.0, "0.4 eV": 176.0}, "notes_on_the_results": {"cautions": ["In this cell, the program found no broadening at which the conductivity is level at 300 K.", "The ten checked alloys that were calculated at over 200 µΩ cm came out at 0.5 to 1.4 of their measured values, and mostly too low."]}}, "density_of_states": {"method": "Our sums over the same levels, in r²SCAN without spin, by our plane-wave PAW DFT code, each broadened by exp(−x²/s²) with s = 0.15 eV, and counting both spins.", "known_error": "It wasn't checked against measurements. A measured Sommerfeld coefficient is larger than the bare one, by the electrons' coupling to vibrations and spins.", "at_the_fermi_level_per_ev_and_atom": 0.57}, "run_times": ["r²SCAN ground state and Kubo–Greenwood sums in our DFT code (100 atoms): 258 s on 16 vCPUs (AMD EPYC)."]}